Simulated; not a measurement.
{"step": "CCF3* → CCF2* + F*", "face": "Ir(100)", "about": "Part of a network of reactions for the thermal atomic layer deposition of Ir on itself. The slab was cut from the crystal at rev-vdW-DF2's lattice (a = 3.859 Å), and is 7.7 Å thick, with its lowest 60% of atoms held. In rev-vdW-DF2 its surface energy is 22% above that of the lowest face that was tried, (111). In rev-vdW-DF2's tests of this slab with Cl, CO and an adatom, a finer k-mesh than the energies' moved an energy of adsorption by up to 0.009 eV (0.5%), a wider cell (where the site was the same) by 0.02 eV (0.9%), and more held layers by 0.06 eV (3.3%), where the percentages are of those energies' mean size. This face is as it was cut. A real clean Ir(100) takes on a denser, nearly hexagonal top layer, which many adsorbates undo, and which wasn't calculated.", "method": "Plane-wave PAW DFT in our DFT code. rev-vdW-DF2 made the structures and vibrations, from starts that learned potentials proposed, and r²SCAN+rVV10, optB88-vdW and RPBE are single points on those structures. optB88-vdW is close kin to rev-vdW-DF2, so their agreement shows little, and RPBE has no dispersion, so it binds large fragments too weakly. A star marks what is adsorbed. Each fragment is alone in its cell on a clean face, where a film that grows is crowded and rough. Energies are electronic, with no zero-point energy unless they say so. The slab is Ir80, with its lowest 48 atoms held, in a cell of 1.19 nm² by 25 Å, with a dipole correction. Its k-mesh is 2×2 shifted for structures and 3×3 shifted for energies, which are extrapolated from a Gaussian smearing of 0.2 eV. Each energy had a search for lower electronic states. rev-vdW-DF2's also tested for a magnet, and the other methods have spin only where it found one. Wavenumbers are with the slab held still, so by the reduced mass the stretch of a bond to one of its atoms is too low, by up to about half where that atom is much the lighter. Reactants and products are each at their lowest found, and apart, from runs that aren't among those timed here. Atoms count as bonded within 1.22 times the sum of their covalent radii plus 0.1 Å, and hollows of different stacking aren't told apart.", "search": "The learned potential PET-MAD began 18 scans and 40 guesses with the bonds half made, and refined the lowest, which it also tried at 24 other places. Another learned potential climbed from 32 copies of the lowest tops. DFT tried 2 of the lowest paths, and a lower one may exist. Moves between sites and conformers are taken to be faster than the step. One calculator jumped between all these structures, which is the likely cause of any warning on its trajectory's energy.", "known_errors": ["Against 15 barriers of small molecules on Ru, Rh, Ir and NiAl, derived from measurements (three are those of functionals that match molecular beams, one of them RPBE), the mean absolute error was 0.41 eV (46% of the mean size) in rev-vdW-DF2, 0.50 (55%) in r²SCAN+rVV10, 0.35 (39%) in optB88-vdW and 0.16 (18%) in RPBE. On average rev-vdW-DF2 put the 7 from the gas 0.56 eV (77%) too low, the 5 splittings on the surface 0.29 eV (31%) too low and the 3 recombinations 0.28 eV (22%) too high. In rev-vdW-DF2, 29 differences between them of over 0.2 eV (0.87 on average) were 58% off, and 86% had the right sign. So rev-vdW-DF2 missed our pass mark (0.2 eV and 25%, with differences under 50% off and 85% right in sign). RPBE met it. Trends between faces are barely tested. No measured case had a halogen, a precursor or a large ligand, or was on Mo or a silicide.", "A random 162 steps were searched again on PET-MAD alone, about three times as hard and from another seed. In rev-vdW-DF2 its top was over 0.1 eV lower (about 14% of a typical barrier) in 24, and that much higher in 11. Only 10 of the lower ones were converged saddles that lead to the products, and those were at most 0.5 eV lower.", "As a test of the program alone, VASP made r²SCAN+rVV10 single points on the same structures for 1099 steps of smaller fragments without spin. Its barriers differed from our DFT code's by a mean 0.004 eV (0.6% of their mean size), and by at most 0.03."], "outcome": "The top is a saddle that was converged on DFT's forces, with a negative curvature along its mode. DFT relaxations from its two sides gave the structures before and after it. Those could stop at 0.05 eV/Å, so either may be a shelf and no true minimum.", "top_above_the_reactants_eV": {"rev-vdW-DF2": 1.05, "r²SCAN+rVV10": 1.12, "optB88-vdW": 1.02, "RPBE": 1.16, "range": "0.14 eV, 13% of their mean size (0.10 eV without RPBE)"}, "reaction_energy_eV": {"rev-vdW-DF2": 0.27, "r²SCAN+rVV10": 0.21, "optB88-vdW": 0.26, "RPBE": 0.43, "range": "0.22 eV, 75% of their mean size (0.06 eV without RPBE)", "signs": "agree"}, "rates": {"about": "By transition-state theory, at kT/h over the highest in free energy of the top and the two sides, with no tunnelling, diffusion or count of equivalent paths. Where two fragments meet, a constant is per site, and is to be multiplied by both coverages. The adsorbate's atoms vibrate harmonically on a rigid slab, with imaginary modes and those under 50 cm⁻¹ raised to that, which understates the entropy of what is loosely bound.", "°C": [200, 300, 400], "forward": {"rev-vdW-DF2_zero_point_change_to_the_top_eV": -0.05, "rev-vdW-DF2_prefactor_over_the_top_at_300_°C_per_s": "7.2e+12", "log10_rate_constant_per_s": {"rev-vdW-DF2": [2.1, 4.1, 5.4], "r²SCAN+rVV10": [1.4, 3.4, 4.9], "optB88-vdW": [2.5, 4.3, 5.6], "RPBE": [0.9, 3.1, 4.6], "range": [1.6, 1.2, 1.0], "range_without_RPBE": [1.1, 0.9, 0.7]}}, "backward": {"rev-vdW-DF2_zero_point_change_to_the_top_eV": 0.01, "rev-vdW-DF2_prefactor_over_the_top_at_300_°C_per_s": "1.1e+13", "log10_rate_constant_per_s": {"rev-vdW-DF2": [4.7, 6.2, 7.2], "r²SCAN+rVV10": [3.2, 5.0, 6.2], "optB88-vdW": [4.9, 6.3, 7.3], "RPBE": [5.2, 6.6, 7.6], "range": [2.0, 1.6, 1.4], "range_without_RPBE": [1.7, 1.3, 1.1]}}}, "in_rev-vdW-DF2": {"apart": {"CCF3*": "C to 4 Ir", "CCF2*": "C to 4 Ir; C to 1 Ir", "F*": "F to 2 Ir"}, "along_the_path": {"before": {"eV_against_the_top_on_the_structures_mesh": -1.02, "parting_C2–F5_Å": 1.36, "bonded": "C to 4 Ir"}, "top": {"eV_against_the_top_on_the_structures_mesh": 0.0, "parting_C2–F5_Å": 2.1, "bonded": "C to 4 Ir; F to 1 Ir"}, "after": {"eV_against_the_top_on_the_structures_mesh": -0.32, "parting_C2–F5_Å": 3.69, "bonded": "C to 4 Ir; C to 1 Ir; F to 1 Ir"}}, "at_the_top": {"bonds_to_the_slab_Å": {"C1–Ir(s)": [2.12, 2.17, 2.17, 2.21], "F5–Ir(s)": [2.09]}, "own_bonds_Å": {"C1–C2": 1.42, "C2–F3": 1.3, "C2–F4": 1.3}, "bader_charge_e": -0.76, "bader_charges_e": {"C1": -0.38, "C2": 1.43, "F3": -0.61, "F4": -0.61, "F5": -0.58}, "work_function_eV": {"clean": 5.81, "with_it": 5.67}, "d_band_centre_of_the_bonded_atoms_when_clean_eV": -2.02, "largest_move_of_a_slab_atom_Å": 0.14, "wavenumbers_cm-1": "230i 64 77 85 179 222 248 306 430 565 584 606 935 1275 1345", "structure_Å": "C1 0.00 0.00 1.05; C2 -0.15 -0.15 2.46; F3 -0.86 0.65 3.20; F4 0.65 -0.86 3.19; F5 -1.62 -1.62 2.20; Ir(s) -1.40 1.31 0.03; Ir(s) -1.42 -1.42 0.14; Ir(s) 1.32 1.32 0.06; Ir(s) 1.31 -1.40 0.03"}}, "run_times": ["a search for a fragment's poses with the learned potential PET-MAD (85 atoms): 687 s on 16 vCPUs (Intel Xeon).", "a search for a step's saddles with the learned potential PET-MAD (85 atoms): 989 s on 16 vCPUs (AMD EPYC).", "rev-vdW-DF2 search for a saddle and its ends in our DFT code, with the learned potential PET-MAD choosing the steps (85 atoms): 1,253 s on 16 vCPUs (Intel Xeon).", "rev-vdW-DF2 relaxation of a slab in our DFT code (80 atoms): 58 s on 16 vCPUs (Intel Xeon).", "rev-vdW-DF2 single point on a slab in our DFT code, with a search for lower electronic states, 3 runs (80 to 85 atoms): 29 to 641 s each on 16 vCPUs (AMD EPYC).", "r²SCAN+rVV10 single point on a slab in our DFT code, with a search for lower electronic states, 2 runs (80 to 85 atoms): 193 to 517 s each on 16 vCPUs (AMD EPYC, Intel Xeon).", "optB88-vdW single point on a slab in our DFT code, with a search for lower electronic states, 2 runs (80 to 85 atoms): 49 to 123 s each on 16 vCPUs (AMD EPYC, Intel Xeon).", "RPBE single point on a slab in our DFT code, with a search for lower electronic states, 2 runs (80 to 85 atoms): 56 to 94 s each on 16 vCPUs (AMD EPYC, Intel Xeon).", "searches for saddles and their ends with a learned potential, and not DFT (85 atoms): 12 s on one shared H100.", "rev-vdW-DF2 force constants of an adsorbate by finite differences in our DFT code (85 atoms): 1,178 s on 16 vCPUs (Intel Xeon)."]}